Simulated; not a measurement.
{"material": "amorphous Si₆₉N₁₈C₁₃ at 2.655 g/cm³", "family": "covalent amorphous films", "design": {"base": "Si", "second": "C", "second_percent": 13, "third": "N", "third_percent": 18, "fourth": null, "fourth_percent": 0, "packing": 104}, "nominal_atomic_percent": {"C": 13.0, "N": 18.0, "Si": 69.0}, "method": "One cell of this glass, which learned potentials quenched from the melt and DFT then relaxed. One cell's values scatter about the glass's. Springs hindered gas molecules from forming while it was hot, and where there is Si they also hinder any O from bonding to C or H. The density is an input. So fast a quench leaves far more dangling bonds than a real film has, and the composition may really crystallise or unmix. VASP then calculated the cells in r²SCAN+rVV10 at one k-point, without spin. A cell counts as relaxed if no force is over 0.15 eV/Å. A learned potential proposes how the ions follow a strain or a field, and directions in which it slides are pinned. That can leave one cell's modulus a fifth too high. The moduli are Voigt's averages, an upper bound. Neighbours are counted within 0.4 Å of the sum of their covalent radii but not across four-membered rings, and their means are over the atoms other than hydrogen. The mean bond length averages each kind of bond's median, and leaves out bonds to hydrogen. The formation energy is from the elements' crystals and molecules, whose runs had their own cutoff and k-meshes, with no correction. The electrons' responses are plain r²SCAN's. The spectrum is of independent electrons on a finer mesh, with the empty bands raised by HSE06's shift. The index is at 633 nm, from ε∞ in a finite field, with that spectrum's dispersion. A defect's absorption can pull a cell's index below √ε∞.", "check_against_measurements": {"summary": "Against measurements on deposited films, at their measured densities, this method's mean error, and its root-mean-square error in a change, were: Young's modulus 15% high and 31% (9 cases, and 4 with no value); index 31% high and 76% (10 cases, and 7 with no value); dielectric constant κ 4% low and 23% (13 cases, and 1 with no value). Over amorphous materials of all sorts, they were 1% high and 2% for 50 bond lengths, and 1% high and 13% for 53 coordination numbers. The index did no better than predicting no change. No formation energy or thermal conductivity was compared.", "properties": {"Young's modulus": {"bar": "missed, with an error in a change of 31%, against a bar of 22% and 143% for predicting no change", "least_change_taken_as_resolved": "37%"}, "dielectric constant κ": {"bar": "missed, with an error in a change of 23%, against a bar of 15% and 40% for predicting no change", "least_change_taken_as_resolved": "27%"}, "mean bond length": {"bar": "missed, with an error in a change of 2.7% among films, against a bar of 2% and 22% for predicting no change", "least_change_taken_as_resolved": "4%"}, "mean coordination number": {"bar": "missed, with an error in a change of 13% (15% among films), against a bar of 10% and 69% for predicting no change", "least_change_taken_as_resolved": "17%"}}, "failed": {"refractive index": "an error in a change of 76%, against a bar of 3.5% and 18% for predicting no change"}}, "atoms_in_the_cell": {"C": 13, "N": 18, "Si": 69}, "density_g_per_cm3": 2.655, "youngs_modulus_gpa": 178.196, "mean_coordination": 3.8, "mean_bond_length_angstrom": 2.06, "formation_energy_ev_per_atom": -0.169, "pressure_gpa": -1.915, "bulk_modulus_gpa": 106.441, "shear_modulus_gpa": 72.973, "hse06_gap_between_levels_at_gamma_ev": 0.423, "failures": ["It gave no response to a field. Its gap in r²SCAN is under 0.25 eV, which is too narrow for a finite field."], "structure_from_the_learned_potential": {"cubic_cell_side_angstrom": 11.364, "positions_angstrom": {"C": [[6.774, 1.982, 10.323], [5.982, 7.377, 9.281], [9.087, 5.378, 2.503], [3.457, 10.882, 9.628], [10.072, 5.034, 10.609], [1.536, 5.795, 11.234], [2.156, 0.805, 0.816], [0.925, 2.871, 10.413], [2.633, 4.634, 8.663], [4.176, 6.401, 6.916], [4.047, 3.406, 6.163], [5.264, 1.238, 7.831], [4.656, 9.51, 7.183]], "N": [[6.264, 10.402, 9.918], [5.705, 3.51, 1.182], [7.893, 0.189, 0.824], [1.801, 10.418, 7.27], [4.99, 0.244, 0.777], [8.648, 3.048, 0.848], [2.654, 9.352, 4.845], [0.524, 0.064, 9.606], [10.662, 0.921, 0.735], [2.396, 1.702, 8.082], [4.362, 5.321, 10.872], [3.189, 7.575, 9.334], [3.953, 2.448, 10.356], [3.442, 0.552, 5.606], [11.356, 3.896, 1.572], [7.222, 4.958, 10.6], [5.487, 4.21, 8.634], [2.805, 3.594, 1.291]], "Si": [[2.75, 4.34, 5.13], [9.335, 2.386, 4.03], [3.95, 1.199, 3.999], [1.782, 7.016, 1.295], [0.272, 7.676, 3.006], [2.938, 5.948, 10.024], [10.231, 6.138, 3.94], [3.179, 9.463, 3.161], [8.444, 1.429, 9.471], [3.344, 9.064, 10.341], [4.213, 5.539, 3.645], [1.966, 0.077, 8.633], [3.679, 1.727, 6.877], [8.405, 7.39, 4.567], [8.052, 10.809, 6.719], [2.406, 2.924, 9.315], [9.089, 1.417, 0.307], [0.31, 9.544, 6.937], [10.467, 1.882, 6.081], [1.629, 10.611, 1.821], [10.171, 10.971, 5.822], [5.671, 8.737, 10.648], [4.177, 4.647, 7.548], [8.163, 7.017, 2.232], [5.772, 5.513, 9.853], [0.643, 1.121, 11.028], [1.311, 4.062, 0.475], [5.395, 2.768, 4.89], [8.273, 10.326, 2.053], [6.703, 1.434, 6.516], [4.216, 3.778, 0.332], [5.853, 4.038, 2.886], [2.39, 2.11, 2.224], [10.78, 8.457, 10.71], [9.331, 0.075, 3.724], [7.393, 5.498, 5.546], [3.649, 0.691, 11.124], [7.119, 3.423, 0.123], [0.196, 2.828, 2.955], [6.038, 7.912, 1.526], [8.673, 2.512, 7.421], [10.682, 10.146, 9.122], [2.345, 6.381, 6.287], [0.973, 5.432, 8.0], [8.752, 4.82, 7.342], [7.955, 8.496, 6.518], [4.857, 11.046, 2.504], [3.147, 10.292, 6.183], [5.024, 10.845, 8.573], [9.781, 4.4, 1.047], [6.465, 0.321, 11.218], [5.437, 2.518, 9.185], [10.753, 5.198, 6.109], [10.861, 3.706, 9.388], [0.056, 6.265, 10.168], [3.835, 7.346, 2.248], [4.48, 7.751, 8.125], [8.583, 5.599, 9.646], [5.837, 8.882, 5.686], [6.399, 9.53, 3.233], [1.332, 8.208, 5.152], [7.819, 7.803, 8.859], [5.304, 6.574, 5.44], [0.592, 3.418, 5.17], [8.265, 10.39, 9.026], [8.012, 4.289, 3.603], [11.114, 0.493, 2.385], [9.784, 8.555, 1.509], [1.455, 8.995, 0.245]]}}, "structure_relaxed_by_dft": {"cubic_cell_side_angstrom": 11.364, "positions_angstrom": {"C": [[6.755, 1.984, 10.338], [5.974, 7.377, 9.292], [9.101, 5.353, 2.558], [3.455, 10.883, 9.616], [10.061, 5.03, 10.634], [1.531, 5.819, 11.226], [2.159, 0.83, 0.817], [0.924, 2.891, 10.404], [2.61, 4.655, 8.645], [4.188, 6.415, 6.905], [4.04, 3.42, 6.156], [5.244, 1.242, 7.832], [4.678, 9.52, 7.163]], "N": [[6.269, 10.392, 9.915], [5.697, 3.528, 1.175], [7.896, 0.183, 0.827], [1.821, 10.43, 7.252], [4.989, 0.236, 0.785], [8.645, 3.051, 0.852], [2.675, 9.367, 4.82], [0.522, 0.078, 9.601], [10.658, 0.911, 0.741], [2.382, 1.715, 8.066], [4.355, 5.33, 10.843], [3.188, 7.593, 9.316], [3.952, 2.453, 10.343], [3.46, 0.569, 5.572], [0.018, 3.892, 1.583], [7.215, 4.952, 10.602], [5.478, 4.216, 8.629], [2.832, 3.641, 1.256]], "Si": [[2.711, 4.348, 5.131], [9.336, 2.374, 4.007], [4.008, 1.239, 3.978], [1.801, 7.019, 1.291], [0.277, 7.645, 3.013], [2.931, 5.963, 10.007], [10.265, 6.108, 3.981], [3.162, 9.482, 3.124], [8.428, 1.424, 9.488], [3.318, 9.077, 10.325], [4.2, 5.515, 3.659], [1.966, 0.09, 8.621], [3.672, 1.74, 6.865], [8.438, 7.35, 4.636], [8.024, 10.789, 6.721], [2.399, 2.938, 9.298], [9.094, 1.418, 0.321], [0.311, 9.576, 6.909], [10.401, 1.868, 6.095], [1.604, 10.638, 1.82], [10.125, 10.96, 5.811], [5.661, 8.732, 10.664], [4.168, 4.66, 7.54], [8.175, 6.998, 2.29], [5.771, 5.518, 9.844], [0.64, 1.139, 11.035], [1.32, 4.075, 0.472], [5.443, 2.802, 4.914], [8.308, 10.323, 2.056], [6.672, 1.412, 6.517], [4.223, 3.793, 0.3], [5.847, 4.048, 2.881], [2.451, 2.179, 2.229], [10.756, 8.46, 10.704], [9.312, 0.081, 3.735], [7.363, 5.438, 5.54], [3.642, 0.69, 11.122], [7.117, 3.425, 0.129], [0.292, 2.777, 2.952], [6.045, 7.858, 1.531], [8.597, 2.476, 7.411], [10.677, 10.161, 9.117], [2.357, 6.396, 6.305], [0.941, 5.48, 7.972], [8.71, 4.765, 7.358], [8.006, 8.482, 6.572], [4.875, 11.04, 2.512], [3.172, 10.309, 6.161], [5.024, 10.861, 8.556], [9.797, 4.388, 1.084], [6.467, 0.328, 11.223], [5.437, 2.522, 9.18], [10.735, 5.097, 6.124], [10.859, 3.721, 9.412], [0.043, 6.271, 10.17], [3.836, 7.334, 2.279], [4.493, 7.759, 8.111], [8.572, 5.586, 9.65], [5.889, 8.847, 5.663], [6.432, 9.504, 3.181], [1.365, 8.214, 5.138], [7.828, 7.812, 8.908], [5.317, 6.558, 5.425], [0.572, 3.317, 5.162], [8.228, 10.423, 9.035], [7.984, 4.234, 3.607], [11.12, 0.558, 2.448], [9.794, 8.537, 1.542], [1.438, 9.005, 0.25]]}}, "run_times": ["melt and quenches on learned NEPs in LAMMPS, and an anneal on PET-MAD-S 1.6, 6 runs (100 atoms): 2,924 to 5,000 s each on 4 vCPUs (AMD EPYC).", "r²SCAN+rVV10 relaxation in VASP, 6 runs (100 atoms): 364 to 994 s each on 16 vCPUs (AMD EPYC, Intel Xeon).", "r²SCAN response to a field in VASP, with no result, 2 runs: 68 to 94 s each on 16 vCPUs (AMD EPYC).", "r²SCAN+rVV10 elastic constants in VASP, 5 runs (100 atoms): 770 to 1,219 s each on 16 vCPUs (AMD EPYC, Intel Xeon).", "HSE06 levels in VASP, 4 runs (100 atoms): 116 to 158 s each on 16 vCPUs (AMD EPYC).", "r²SCAN optical spectrum in VASP, 4 runs (100 atoms): 286 to 702 s each on 16 vCPUs (AMD EPYC, Intel Xeon).", "r²SCAN response to a field in VASP, 2 runs (100 atoms): 1,793 to 1,983 s each on 16 vCPUs (AMD EPYC).", "r²SCAN+rVV10 force constants in VASP, 2 runs (100 atoms): 514 to 782 s each on 16 vCPUs (AMD EPYC, Intel Xeon).", "r²SCAN+rVV10 elastic constants in VASP, with no result: 357 s on 16 vCPUs (AMD EPYC)."]}